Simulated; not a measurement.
{"material": "amorphous Y₂O₃ on AlGaAs₂", "family": "amorphous insulators on silicon, germanium and other cubic channels", "design": {"channel": "AlGaAs2", "host": "Y", "guest": null, "share": 0.1, "nitrogen": 0}, "what": "one periodic stack of amorphous Y₂O₃ and AlGaAs₂(001), with two interfaces", "formula": "Al24Ga24Y50As40O87", "method": "A stack is periodic, with two abrupt interfaces on AlGaAs₂(001), and has no native oxide, interlayer, hydrogen or fixed charge. Both of the channel's faces end in Al and Ga. The insulator has just enough extra anions to take the electrons of the faces' cut bonds. The channel is an unstrained, ordered cell of eight atoms, and not a random alloy. The insulator was melted and quenched between the faces by the learned potential PET-MAD, with every mass set to 25 u, under restraints that keep the channel whole, its back bonds free of anions, the anions apart and the film unpolarised. Then r²SCAN relaxed it for up to about eight steps at one k-point, with the channel's inner planes held, and lined up the two sides by the potentials at their atoms. The insulator's edges are medians over 6 cells of the glass alone, which PET-MAD quenched and r²SCAN relaxed. They are from PBE0 with 1/ε∞ of exact exchange, in one snapshot of PET-MAD's zero-point and 300 K vibrations. The channel's edges are HSE06's at r²SCAN's lattice, with the valence edge raised as spin–orbit coupling raises r²SCAN's. The code is our DFT code, but for the channel's lattice and spin–orbit shift and the glass's ε∞, which are VASP's.", "check_against_measurements": {"summary": "This method failed its check, against internal photoemission from one group on 12 channels and photoemission from seven groups on silicon. Between channels, a change in the insulator's conduction edge over the channel's valence edge was 0.68 eV off (root mean square), where 0.5 was allowed and predicting no change gives 0.70. A change of insulator was 0.69 eV off for electrons, against 0.64, and 0.87 for holes, against 0.92. Without silica, both were about twice as far off as predicting no change. Against internal photoemission, the conduction edges of insulators other than silica lay 0.5 eV too low on silicon, on average, and 0.5 eV too high on germanium. Barriers for holes were 0.7 eV too high on average, and Al₂O₃'s and HfO₂'s on silicon 0.9 to 2.3 eV too high. Nine of the alloy channels weren't compared, SiGe among them. The channel's gap, which the barrier for electrons subtracts, is unchecked, as are the density, the permittivity and the bonds.", "properties": {}}, "caveats": ["The potential feels no long-range field, and it sets where the ions near the interface end up, and so the interface's dipole. Melting eight pairs again in r²SCAN moved their mean barriers by up to 0.7 eV, and the standard errors leave that out.", "A stack has a gap if r²SCAN gives it over 0.3 eV at its one k-point. The others are averaged in, and the mean is unsound if they are the majority.", "By our own rule, a cell is partly crystallised if its cations' strongest Bragg peak is over half a perfect crystal's. Glassy ones have 0.15 to 0.4 of it, and some lie between.", "The hybrid's gaps of these glasses can miss those of real films by about 2 eV either way. Silica's is 9.9 eV against a measured 8.9 (Afanas'ev and Stesmans, 2000)."], "this_stack": {"electron_barrier_ev": 1.484, "hole_barrier_ev": 2.244, "r2scan_gap_at_one_k_point_ev": 1.888}, "mean_of_all_stacks": {"electron_barrier_ev": 1.066, "hole_barrier_ev": 2.662, "percent_with_a_gap": 100.0}, "partly_crystallised": false, "strongest_bragg_peak_of_the_cations": 0.231, "mean_atom_of_the_channel_faces": {"bonds_to_insulator_anions": 2.0, "bonds_to_insulator_cations": 0.0, "bonds_along_the_face": 0.0, "share_with_under_four_bonds": 0.062}, "largest_force_left_ev_angstrom": 0.073, "quench_ps": 13.8, "structure_from_learned_potential": {"lattice_angstrom": [[11.347, 0.0, 0.0], [0.0, 11.347, 0.0], [0.0, 0.0, 32.47]], "sites_fractional": [["Al", 0.9933, 0.001, 0.4388], ["Ga", 0.2919, 0.2908, 0.4225], ["Al", 0.0325, 0.5314, 0.4408], ["Ga", 0.2189, 0.7521, 0.4346], ["Al", 0.5507, 0.9995, 0.4478], ["Ga", 0.7155, 0.2348, 0.4437], ["Al", 0.4805, 0.4883, 0.438], ["Ga", 0.7989, 0.7776, 0.4344], ["As", 0.1212, 0.3797, 0.3942], ["As", 0.3949, 0.1171, 0.3995], ["As", 0.1185, 0.889, 0.3894], ["As", 0.3772, 0.6396, 0.3961], ["As", 0.6226, 0.3782, 0.3956], ["As", 0.8725, 0.1386, 0.3976], ["As", 0.6384, 0.8752, 0.3942], ["As", 0.8932, 0.6275, 0.3918], ["Al", 0.9988, 0.2502, 0.3504], ["Ga", 0.2572, 0.0052, 0.3502], ["Al", 0.0041, 0.7558, 0.3469], ["Ga", 0.2544, 0.5085, 0.3506], ["Al", 0.5031, 0.2496, 0.3499], ["Ga", 0.756, 0.0071, 0.3509], ["Al", 0.5052, 0.7543, 0.3507], ["Ga", 0.7549, 0.5039, 0.3504], ["As", 0.1246, 0.125, 0.3058], ["As", 0.3754, 0.375, 0.3058], ["As", 0.1246, 0.625, 0.3058], ["As", 0.3754, 0.875, 0.3058], ["As", 0.6246, 0.125, 0.3058], ["As", 0.8754, 0.375, 0.3058], ["As", 0.6246, 0.625, 0.3058], ["As", 0.8754, 0.875, 0.3058], ["Al", 0.0, 0.0, 0.2621], ["Ga", 0.25, 0.25, 0.2621], ["Al", 0.0, 0.5, 0.2621], ["Ga", 0.25, 0.75, 0.2621], ["Al", 0.5, 0.0, 0.2621], ["Ga", 0.75, 0.25, 0.2621], ["Al", 0.5, 0.5, 0.2621], ["Ga", 0.75, 0.75, 0.2621], ["As", 0.1246, 0.375, 0.2184], ["As", 0.3754, 0.125, 0.2184], ["As", 0.1246, 0.875, 0.2184], ["As", 0.3754, 0.625, 0.2184], ["As", 0.6246, 0.375, 0.2184], ["As", 0.8754, 0.125, 0.2184], ["As", 0.6246, 0.875, 0.2184], ["As", 0.8754, 0.625, 0.2184], ["Al", 0.0, 0.25, 0.1747], ["Ga", 0.25, 0.0, 0.1747], ["Al", 0.0, 0.75, 0.1747], ["Ga", 0.25, 0.5, 0.1747], ["Al", 0.5, 0.25, 0.1747], ["Ga", 0.75, 0.0, 0.1747], ["Al", 0.5, 0.75, 0.1747], ["Ga", 0.75, 0.5, 0.1747], ["As", 0.1246, 0.125, 0.131], ["As", 0.3754, 0.375, 0.131], ["As", 0.1246, 0.625, 0.131], ["As", 0.3754, 0.875, 0.131], ["As", 0.6246, 0.125, 0.131], ["As", 0.8754, 0.375, 0.131], ["As", 0.6246, 0.625, 0.131], ["As", 0.8754, 0.875, 0.131], ["Al", 0.9964, 0.001, 0.0841], ["Ga", 0.2554, 0.2462, 0.0865], ["Al", 0.9987, 0.5018, 0.0904], ["Ga", 0.2458, 0.7561, 0.0889], ["Al", 0.4961, 0.0057, 0.0849], ["Ga", 0.7512, 0.2442, 0.0835], ["Al", 0.5067, 0.494, 0.0876], ["Ga", 0.7493, 0.7509, 0.0867], ["As", 0.128, 0.3837, 0.0484], ["As", 0.3817, 0.1387, 0.0372], ["As", 0.1199, 0.8702, 0.0425], ["As", 0.3898, 0.64, 0.0497], ["As", 0.6115, 0.3611, 0.0394], ["As", 0.8808, 0.1232, 0.0332], ["As", 0.6174, 0.8697, 0.0415], ["As", 0.882, 0.625, 0.0451], ["Al", 0.0039, 0.3001, 0.9962], ["Ga", 0.256, 0.9972, 0.0024], ["Al", 0.0253, 0.7156, 0.9976], ["Ga", 0.2509, 0.5277, 0.0134], ["Al", 0.5064, 0.2133, 0.971], ["Ga", 0.7243, 0.9877, 0.9927], ["Al", 0.4661, 0.775, 0.9961], ["Ga", 0.7658, 0.4795, 0.0096], ["O", 0.2784, 0.6, 0.6326], ["Y", 0.0169, 0.0848, 0.6961], ["O", 0.1104, 0.5166, 0.8187], ["O", 0.5306, 0.014, 0.6635], ["O", 0.7033, 0.0222, 0.7605], ["O", 0.0819, 0.6001, 0.7153], ["O", 0.1741, 0.249, 0.7575], ["Y", 0.9471, 0.4091, 0.8477], ["O", 0.7806, 0.7747, 0.7399], ["Y", 0.9341, 0.4274, 0.6603], ["O", 0.3852, 0.8799, 0.8958], ["O", 0.4922, 0.7008, 0.9502], ["O", 0.7869, 0.3626, 0.6287], ["O", 0.3098, 0.8467, 0.6293], ["O", 0.1475, 0.6289, 0.9812], ["Y", 0.4794, 0.767, 0.7776], ["O", 0.0117, 0.2214, 0.8515], ["O", 0.9177, 0.2301, 0.5449], ["O", 0.2537, 0.3715, 0.8788], ["O", 0.5072, 0.5213, 0.8879], ["Y", 0.2244, 0.0379, 0.6128], ["O", 0.1545, 0.9454, 0.7919], ["O", 0.2564, 0.0634, 0.6828], ["Y", 0.38, 0.9013, 0.687], ["O", 0.0311, 0.0678, 0.4858], ["O", 0.2095, 0.8508, 0.4793], ["Y", 0.3858, 0.2329, 0.8761], ["O", 0.7057, 0.5439, 0.9614], ["O", 0.9243, 0.39, 0.7822], ["O", 0.906, 0.8839, 0.4582], ["O", 0.377, 0.7071, 0.5334], ["O", 0.9397, 0.1088, 0.7722], ["O", 0.5455, 0.1057, 0.8625], ["O", 0.7963, 0.3037, 0.887], ["O", 0.7956, 0.5101, 0.5537], ["Y", 0.7772, 0.2341, 0.9465], ["O", 0.7205, 0.9221, 0.9395], ["Y", 0.2362, 0.3987, 0.6078], ["Y", 0.6352, 0.3866, 0.8622], ["O", 0.0171, 0.8876, 0.7212], ["Y", 0.0997, 0.1399, 0.9114], ["O", 0.4912, 0.9087, 0.485], ["O", 0.4653, 0.3569, 0.8269], ["O", 0.5405, 0.7994, 0.7115], ["Y", 0.7474, 0.5042, 0.4892], ["Y", 0.7433, 0.2971, 0.5696], ["O", 0.4901, 0.5052, 0.7014], ["O", 0.084, 0.2925, 0.9505], ["Y", 0.4428, 0.6382, 0.5965], ["O", 0.838, 0.0433, 0.6784], ["Y", 0.0594, 0.6887, 0.8558], ["O", 0.7033, 0.2543, 0.8076], ["Y", 0.1374, 0.7798, 0.7574], ["O", 0.5687, 0.2747, 0.606], ["Y", 0.8816, 0.9496, 0.6172], ["O", 0.363, 0.3992, 0.4564], ["Y", 0.6125, 0.3916, 0.6571], ["O", 0.2441, 0.1107, 0.8574], ["Y", 0.0397, 0.8395, 0.5169], ["O", 0.1703, 0.0044, 0.9535], ["Y", 0.8815, 0.9219, 0.7766], ["O", 0.3081, 0.472, 0.7628], ["O", 0.2665, 0.3749, 0.6741], ["O", 0.8721, 0.3725, 0.9822], ["O", 0.7545, 0.8161, 0.6488], ["O", 0.0426, 0.0361, 0.6331], ["O", 0.2423, 0.6404, 0.8943], ["Y", 0.0939, 0.433, 0.7555], ["O", 0.7217, 0.0951, 0.5718], ["Y", 0.9965, 0.503, 0.5464], ["Y", 0.5333, 0.9964, 0.9164], ["O", 0.3621, 0.8802, 0.9824], ["O", 0.4748, 0.2233, 0.7456], ["O", 0.5981, 0.577, 0.6338], ["Y", 0.8436, 0.6073, 0.9206], ["Y", 0.5472, 0.0874, 0.6022], ["O", 0.3385, 0.7143, 0.8214], ["Y", 0.1545, 0.7375, 0.6074], ["O", 0.5955, 0.7623, 0.8359], ["O", 0.0531, 0.4641, 0.6095], ["Y", 0.558, 0.1051, 0.7918], ["O", 0.9732, 0.2877, 0.703], ["Y", 0.3333, 0.8965, 0.5286], ["O", 0.3296, 0.4575, 0.9695], ["Y", 0.2919, 0.9267, 0.8375], ["Y", 0.3052, 0.5619, 0.6999], ["Y", 0.3042, 0.5023, 0.8305], ["O", 0.8923, 0.9204, 0.5493], ["O", 0.6631, 0.0905, 0.4655], ["O", 0.9544, 0.7558, 0.9523], ["Y", 0.7568, 0.679, 0.8146], ["O", 0.3097, 0.7515, 0.7274], ["Y", 0.3098, 0.2277, 0.7132], ["Y", 0.6818, 0.9405, 0.6984], ["O", 0.9797, 0.7712, 0.629], ["Y", 0.5645, 0.7344, 0.5044], ["O", 0.0039, 0.5298, 0.8982], ["O", 0.9369, 0.4914, 0.4793], ["O", 0.5746, 0.3178, 0.9352], ["Y", 0.4624, 0.7046, 0.8801], ["O", 0.8655, 0.7326, 0.873], ["O", 0.7404, 0.7008, 0.4795], ["O", 0.3902, 0.0353, 0.5702], ["Y", 0.8266, 0.0678, 0.5166], ["O", 0.1963, 0.2148, 0.5859], ["O", 0.7748, 0.5204, 0.853], ["Y", 0.819, 0.2614, 0.7488], ["O", 0.1528, 0.4024, 0.5253], ["O", 0.1102, 0.8635, 0.8821], ["O", 0.1628, 0.9045, 0.5634], ["Y", 0.6476, 0.6395, 0.706], ["Y", 0.515, 0.5037, 0.9544], ["O", 0.6288, 0.1134, 0.9701], ["O", 0.6853, 0.3697, 0.7189], ["O", 0.8185, 0.5814, 0.6721], ["Y", 0.8933, 0.9008, 0.9057], ["Y", 0.748, 0.6595, 0.6062], ["O", 0.372, 0.4807, 0.5669], ["Y", 0.0965, 0.2163, 0.5306], ["O", 0.904, 0.0996, 0.9164], ["O", 0.6099, 0.597, 0.7719], ["O", 0.5406, 0.55, 0.4819], ["Y", 0.2261, 0.8147, 0.9332], ["O", 0.6065, 0.726, 0.5672], ["O", 0.1519, 0.615, 0.4577], ["O", 0.8479, 0.9605, 0.8422], ["O", 0.7284, 0.3095, 0.4939], ["Y", 0.1776, 0.476, 0.9269], ["Y", 0.2954, 0.5295, 0.5099], ["Y", 0.8329, 0.1456, 0.8466], ["O", 0.0844, 0.6695, 0.5468], ["O", 0.4128, 0.1416, 0.9359], ["Y", 0.9251, 0.7312, 0.6923], ["Y", 0.1127, 0.1326, 0.8029], ["O", 0.9761, 0.7433, 0.7967], ["Y", 0.5263, 0.4089, 0.7602], ["O", 0.4311, 0.9524, 0.7899]]}, "structure_after_r2scan": {"lattice_angstrom": [[11.347, 0.0, 0.0], [0.0, 11.347, 0.0], [0.0, 0.0, 32.47]], "sites_fractional": [["Al", 0.988, 0.9934, 0.4393], ["Ga", 0.2885, 0.2829, 0.4211], ["Al", 0.03, 0.5249, 0.4408], ["Ga", 0.2154, 0.7449, 0.4374], ["Al", 0.5459, 0.9909, 0.4494], ["Ga", 0.7105, 0.2272, 0.444], ["Al", 0.4797, 0.4811, 0.4359], ["Ga", 0.7933, 0.7734, 0.4351], ["As", 0.1205, 0.3772, 0.3932], ["As", 0.3932, 0.1118, 0.3993], ["As", 0.1182, 0.8834, 0.3912], ["As", 0.3746, 0.6368, 0.3966], ["As", 0.6238, 0.3725, 0.3946], ["As", 0.8706, 0.1346, 0.3982], ["As", 0.6356, 0.8722, 0.3946], ["As", 0.8916, 0.626, 0.3924], ["Al", 0.9963, 0.2476, 0.3504], ["Ga", 0.2542, 0.002, 0.3505], ["Al", 0.0027, 0.7542, 0.3474], ["Ga", 0.2538, 0.5075, 0.3503], ["Al", 0.5011, 0.2473, 0.3499], ["Ga", 0.7538, 0.0048, 0.3512], ["Al", 0.5035, 0.7524, 0.3509], ["Ga", 0.7545, 0.5027, 0.3504], ["As", 0.1246, 0.125, 0.3058], ["As", 0.3754, 0.375, 0.3058], ["As", 0.1246, 0.625, 0.3058], ["As", 0.3754, 0.875, 0.3058], ["As", 0.6246, 0.125, 0.3058], ["As", 0.8754, 0.375, 0.3058], ["As", 0.6246, 0.625, 0.3058], ["As", 0.8754, 0.875, 0.3058], ["Al", 0.0, 0.0, 0.2621], ["Ga", 0.25, 0.25, 0.2621], ["Al", 0.0, 0.5, 0.2621], ["Ga", 0.25, 0.75, 0.2621], ["Al", 0.5, 0.0, 0.2621], ["Ga", 0.75, 0.25, 0.2621], ["Al", 0.5, 0.5, 0.2621], ["Ga", 0.75, 0.75, 0.2621], ["As", 0.1246, 0.375, 0.2184], ["As", 0.3754, 0.125, 0.2184], ["As", 0.1246, 0.875, 0.2184], ["As", 0.3754, 0.625, 0.2184], ["As", 0.6246, 0.375, 0.2184], ["As", 0.8754, 0.125, 0.2184], ["As", 0.6246, 0.875, 0.2184], ["As", 0.8754, 0.625, 0.2184], ["Al", 0.0, 0.25, 0.1747], ["Ga", 0.25, 0.0, 0.1747], ["Al", 0.0, 0.75, 0.1747], ["Ga", 0.25, 0.5, 0.1747], ["Al", 0.5, 0.25, 0.1747], ["Ga", 0.75, 0.0, 0.1747], ["Al", 0.5, 0.75, 0.1747], ["Ga", 0.75, 0.5, 0.1747], ["As", 0.1246, 0.125, 0.131], ["As", 0.3754, 0.375, 0.131], ["As", 0.1246, 0.625, 0.131], ["As", 0.3754, 0.875, 0.131], ["As", 0.6246, 0.125, 0.131], ["As", 0.8754, 0.375, 0.131], ["As", 0.6246, 0.625, 0.131], ["As", 0.8754, 0.875, 0.131], ["Al", 0.9981, 0.9989, 0.0833], ["Ga", 0.2537, 0.2475, 0.0865], ["Al", 0.9991, 0.5002, 0.0901], ["Ga", 0.2438, 0.7564, 0.0886], ["Al", 0.496, 0.0042, 0.0846], ["Ga", 0.7506, 0.2427, 0.0831], ["Al", 0.5051, 0.4947, 0.0869], ["Ga", 0.7486, 0.7499, 0.087], ["As", 0.1233, 0.3796, 0.0472], ["As", 0.3792, 0.137, 0.0379], ["As", 0.118, 0.8648, 0.0405], ["As", 0.3833, 0.6378, 0.0487], ["As", 0.6059, 0.3561, 0.0402], ["As", 0.8769, 0.1186, 0.0333], ["As", 0.6124, 0.8621, 0.042], ["As", 0.8756, 0.6188, 0.0462], ["Al", 0.9939, 0.2923, 0.9964], ["Ga", 0.2592, 0.994, 0.0014], ["Al", 0.0103, 0.7082, 0.997], ["Ga", 0.2426, 0.5263, 0.0118], ["Al", 0.5011, 0.208, 0.9717], ["Ga", 0.7134, 0.9822, 0.9926], ["Al", 0.4615, 0.7688, 0.9947], ["Ga", 0.7598, 0.4733, 0.0095], ["O", 0.2638, 0.5696, 0.6317], ["Y", 0.0077, 0.0763, 0.7002], ["O", 0.0852, 0.4897, 0.8151], ["O", 0.5381, 0.9801, 0.659], ["O", 0.6995, 0.0102, 0.7564], ["O", 0.0512, 0.5374, 0.7067], ["O", 0.1445, 0.1996, 0.7453], ["Y", 0.9356, 0.3959, 0.8475], ["O", 0.7753, 0.7467, 0.7456], ["Y", 0.9239, 0.4142, 0.6595], ["O", 0.3614, 0.8609, 0.8947], ["O", 0.4771, 0.692, 0.9488], ["O", 0.7661, 0.3689, 0.6258], ["O", 0.3358, 0.7967, 0.6185], ["O", 0.1359, 0.6267, 0.9803], ["Y", 0.4585, 0.7368, 0.7735], ["O", 0.0042, 0.2104, 0.8537], ["O", 0.9069, 0.2247, 0.5434], ["O", 0.2395, 0.3655, 0.8781], ["O", 0.5046, 0.5118, 0.8885], ["Y", 0.2147, 0.0322, 0.6107], ["O", 0.1682, 0.9491, 0.7971], ["O", 0.2764, 0.0289, 0.6769], ["Y", 0.388, 0.8649, 0.678], ["O", 0.0259, 0.0579, 0.4867], ["O", 0.2022, 0.8419, 0.4824], ["Y", 0.3743, 0.229, 0.8784], ["O", 0.6963, 0.5377, 0.9621], ["O", 0.9018, 0.3454, 0.7846], ["O", 0.8973, 0.8809, 0.4604], ["O", 0.371, 0.6884, 0.5309], ["O", 0.9258, 0.09, 0.7786], ["O", 0.4822, 0.0626, 0.8581], ["O", 0.781, 0.2893, 0.8845], ["O", 0.786, 0.5013, 0.5516], ["Y", 0.769, 0.2248, 0.9448], ["O", 0.6961, 0.9142, 0.94], ["Y", 0.2283, 0.3813, 0.6033], ["Y", 0.6227, 0.3783, 0.8603], ["O", 0.0099, 0.8824, 0.7251], ["Y", 0.0856, 0.1275, 0.9121], ["O", 0.4867, 0.9, 0.487], ["O", 0.4476, 0.347, 0.8268], ["O", 0.5392, 0.7713, 0.7102], ["Y", 0.7423, 0.4978, 0.4868], ["Y", 0.7288, 0.2899, 0.5668], ["O", 0.4724, 0.4855, 0.7038], ["O", 0.073, 0.2824, 0.9506], ["Y", 0.4318, 0.6271, 0.5962], ["O", 0.8324, 0.026, 0.6797], ["Y", 0.0485, 0.6811, 0.8551], ["O", 0.6769, 0.2275, 0.8076], ["Y", 0.1508, 0.7984, 0.7601], ["O", 0.556, 0.2556, 0.6064], ["Y", 0.8968, 0.9252, 0.6223], ["O", 0.3636, 0.3904, 0.454], ["Y", 0.5922, 0.3735, 0.6559], ["O", 0.2308, 0.1116, 0.8596], ["Y", 0.0308, 0.8331, 0.5186], ["O", 0.1695, 0.9991, 0.9538], ["Y", 0.8721, 0.902, 0.7783], ["O", 0.275, 0.4246, 0.7581], ["O", 0.2747, 0.3378, 0.6675], ["O", 0.8629, 0.3653, 0.9816], ["O", 0.7664, 0.7922, 0.6492], ["O", 0.0413, 0.0395, 0.6376], ["O", 0.2237, 0.6365, 0.8936], ["Y", 0.0638, 0.3925, 0.7516], ["O", 0.7028, 0.0937, 0.5654], ["Y", 0.9855, 0.49, 0.5454], ["Y", 0.5029, 0.975, 0.9224], ["O", 0.3759, 0.889, 0.9788], ["O", 0.4597, 0.1959, 0.7468], ["O", 0.5823, 0.5628, 0.6366], ["Y", 0.8298, 0.5962, 0.9188], ["Y", 0.5418, 0.0699, 0.5999], ["O", 0.3168, 0.6757, 0.8152], ["Y", 0.1515, 0.7135, 0.6064], ["O", 0.5623, 0.7444, 0.8339], ["O", 0.0413, 0.4452, 0.6078], ["Y", 0.5496, 0.0769, 0.7893], ["O", 0.9458, 0.2729, 0.704], ["Y", 0.3279, 0.8785, 0.5319], ["O", 0.3198, 0.4549, 0.9681], ["Y", 0.3211, 0.9501, 0.8376], ["Y", 0.2838, 0.5269, 0.6974], ["Y", 0.2764, 0.4781, 0.8234], ["O", 0.8914, 0.9177, 0.554], ["O", 0.6598, 0.0824, 0.4656], ["O", 0.9273, 0.742, 0.9535], ["Y", 0.7249, 0.6649, 0.8153], ["O", 0.2962, 0.7251, 0.7214], ["Y", 0.3038, 0.1952, 0.7095], ["Y", 0.6815, 0.9133, 0.6964], ["O", 0.0071, 0.7687, 0.6412], ["Y", 0.5585, 0.7231, 0.5048], ["O", 0.9919, 0.521, 0.8975], ["O", 0.9326, 0.4786, 0.4779], ["O", 0.5641, 0.3083, 0.934], ["Y", 0.4271, 0.6821, 0.8778], ["O", 0.8506, 0.7201, 0.8695], ["O", 0.7345, 0.6952, 0.4798], ["O", 0.38, 0.0228, 0.5712], ["Y", 0.8217, 0.057, 0.517], ["O", 0.1832, 0.1989, 0.5812], ["O", 0.7626, 0.5075, 0.8522], ["Y", 0.7929, 0.2281, 0.7467], ["O", 0.1487, 0.3961, 0.5253], ["O", 0.0717, 0.8533, 0.8884], ["O", 0.1561, 0.8878, 0.567], ["Y", 0.6396, 0.6085, 0.7075], ["Y", 0.5077, 0.4971, 0.9538], ["O", 0.6225, 0.11, 0.9721], ["O", 0.6659, 0.3472, 0.7182], ["O", 0.8101, 0.5672, 0.6736], ["Y", 0.871, 0.8883, 0.9049], ["Y", 0.7348, 0.6322, 0.6073], ["O", 0.3674, 0.4648, 0.5655], ["Y", 0.0847, 0.2109, 0.5267], ["O", 0.8901, 0.0865, 0.9166], ["O", 0.5938, 0.5694, 0.7736], ["O", 0.5376, 0.5401, 0.4806], ["Y", 0.2052, 0.8099, 0.9327], ["O", 0.5989, 0.707, 0.5679], ["O", 0.1487, 0.6066, 0.4596], ["O", 0.8185, 0.9486, 0.8421], ["O", 0.716, 0.306, 0.4933], ["Y", 0.1646, 0.4682, 0.9262], ["Y", 0.299, 0.512, 0.5075], ["Y", 0.8273, 0.1351, 0.8432], ["O", 0.0524, 0.6645, 0.5501], ["O", 0.404, 0.1347, 0.9381], ["Y", 0.9276, 0.703, 0.6976], ["Y", 0.1037, 0.1244, 0.804], ["O", 0.9979, 0.7419, 0.7946], ["Y", 0.5092, 0.3814, 0.7599], ["O", 0.4251, 0.9251, 0.7815]]}, "definitions": "The barrier for holes is the channel's valence edge less the insulator's, and that for electrons is the insulator's conduction edge less the channel's. By our own rule, the glass's valence edge passes over one filled level for every 20 anions, which in oxides usually puts it 0.2 to 0.7 eV under the highest, and with nitrogen can put it further. Its conduction edge passes over up to as many empty levels that are spread over fewer than ten atoms.", "run_times": ["r²SCAN and HSE06 on the channel's crystal in our DFT code (8 atoms): 41 s on 16 vCPUs (AMD EPYC).", "melt, quench and vibrations of the glass with PET-MAD, 6 runs (100 atoms): 794 to 1,457 s each on 4 vCPUs (AMD EPYC, Intel Xeon).", "r²SCAN relaxation of the glass in our DFT code, 6 runs (100 atoms): 71 to 793 s each on 16 vCPUs (AMD EPYC, Intel Xeon).", "levels of the glass in our DFT code, once with HSE06 and twice with dielectric-dependent PBE0, 6 runs (100 atoms): 268 to 374 s each on 16 vCPUs (AMD EPYC, Intel Xeon).", "melt and quench of the insulator on the channel with PET-MAD, 10 runs (225 atoms): 452 to 1,203 s each on 16 vCPUs (AMD EPYC, Intel Xeon).", "r²SCAN relaxation of the stack in our DFT code, 10 runs (225 atoms): 166 to 620 s each on 16 vCPUs (AMD EPYC, Intel Xeon)."]}